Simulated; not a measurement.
{"formula": "NiIrIn2", "space_group": "P4/mmm", "property": "Mössbauer parameters", "of": {"nucleus": "193Ir"}, "method": {"name": "r²SCAN", "program": "dft", "known_error": "These runs use's own PAW data, which differ from the ground state's."}, "notes": ["Spin–orbit coupling is left out, which can move the gradients at and beside Ir and In. In our tests it moved some heavy elements' by next to nothing, and Bi's in Bi₂Se₃ by over half."], "values": {"sites": {"Ir": {"isomer_shift_mm_per_s": -1.36, "quadrupole_splitting_mm_per_s": 0.87, "Vzz_1e21_V_per_m2": 5.61, "asymmetry": 0, "Vzz_axis": "along c"}}}, "structure": {"cell": {"a": 3.084, "c": 6.714}, "sites": [["Ni", "1a", 0, 0, 0], ["Ir", "1b", 0, 0, 0.5], ["In", "2h", 0.5, 0.5, 0.2388]], "relaxed_in": "r²SCAN", "starting_structure": "a guess, made by putting other elements into a structure that a learned potential had relaxed, and scaling its cell"}, "ground_state": {"method": "r²SCAN", "program": "dft", "energy_above_hull_meV_per_atom": 97, "magnetic_order": "none"}, "notes_on_the_results": {"notes": ["The parameters are for atoms at rest. Velocities are for the γ ray of 73 keV. The splitting has the sign of eQVzz, for the ground level's tabulated quadrupole moment Q of +751 mb (Stone, IAEA, INDC(NDS)-0833, 2021).", "By Löwdin's projections in the DFT code, Ir's d orbitals hold 8.23 electrons, and dxy + dx²−y² − (dxz + dyz)/2 − dz² is −0.10, with z along the axis of Vzz. These counts move charge from anions to cations, so they compare only between sites with like neighbours, and to about 0.03 electron. A positive imbalance makes Vzz more positive, but uneven p orbitals, which aren't counted, often outweigh it.", "The isomer shift is against Ir metal, from the density at the nucleus by a straight line that is fitted to the measured shifts of 7 sites. So few sites make the known error itself unsure, and five of them are complex ions, which we calculated in salts of our own choice."]}, "run_times": {"this_property": ["r²SCAN single point with electric field gradients (4 atoms, 15,552 k-points): 52 s on 4 vCPUs (Intel Xeon).", "r²SCAN single point with electric field gradients on a coarser k-mesh as a check (4 atoms, 6,084 k-points): 41 s on 4 vCPUs (Intel Xeon).", "r²SCAN single point (4 atoms, 3,150 k-points): 20 s on 4 vCPUs (AMD EPYC).", "Together these used 7.5 vCPU-minutes."]}}